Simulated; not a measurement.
{"formula": "Cr2FeAl", "space_group": "F-43m", "property": "magnetic ground state among collinear orders", "method": {"name": "r²SCAN", "program": "dft", "known_error": "On insulators without a U in our tests, it told rightly whether a magnet has a net moment or is an antiferromagnet in 124 of 135, missed measured ordered moments by 0.4 μB on average, and gave an order to 9 of 22 that really have none. Its competing phases and elements may have used any of our builds. Put on one zero, their energies agreed within 0.13 meV per atom in nine of ten, but about one magnetic run in fifty ended in another state."}, "notes": ["The moments are spins alone, and a site's is that within a sphere whose radius is about 0.4 of its atom's shortest bond.", "A label such as Cr1 counts that element's sites, in the structure's order.", "r²SCAN puts the magnetic metals Cr, Fe and Co too low in energy beside many of their compounds, so one that has been made can seem unstable, most of all where that element is among its competing phases."], "caution": "Some of these results are doubtful; see the notes after them.", "structure": {"cell": {"a": 5.863}, "sites": [["Cr", "4a", 0, 0, 0], ["Cr", "4c", 0.25, 0.25, 0.25], ["Fe", "4b", 0.5, 0.5, 0.5], ["Al", "4d", 0.75, 0.75, 0.75]], "relaxed_in": "r²SCAN", "starting_structure": "a calculated one from the Open Quantum Materials Database"}, "values": {"magnetic_order": "ferrimagnetic", "kind_of_order_is_decided_in_this_method": true, "net_moment_μB_per_formula_unit": 1.0, "magnetisation_T": 0.23, "site_moments_μB": {"Cr1": 2.6, "Cr2": -2.47, "Fe": 0.74}, "list_of_orders": [{"order": "the ground state's order (spins opposed in all of the Cr1–Cr2 pairs at 2.54 Å, all of the Cr2–Fe pairs at 2.54 Å and none of the Cr1–Fe pairs at 2.93 Å)", "energy_meV_per_magnetic_atom": 0}, {"order": "spins opposed in 3/4 of the Cr1–Cr2 pairs at 2.54 Å, 1/4 of the Cr2–Fe pairs at 2.54 Å and half of the Cr1–Fe pairs at 2.93 Å (1.6 to 2.1 μB on Cr and 2.5 μB on Fe)", "energy_meV_per_magnetic_atom": 143}, {"order": "spins opposed in 1/3 of the Cr1–Fe pairs at 2.93 Å (1.6 μB on only half of the Cr and 2.5 μB on Fe)", "energy_meV_per_magnetic_atom": 145}, {"order": "Cr opposed to Fe (spins opposed in none of the Cr1–Cr2 pairs at 2.54 Å, all of the Cr2–Fe pairs at 2.54 Å and all of the Cr1–Fe pairs at 2.93 Å) (1.1 μB on Fe)", "energy_meV_per_magnetic_atom": 294}]}, "ground_state": {"method": "r²SCAN", "program": "dft", "energy_above_hull_meV_per_atom": 177}, "notes_on_the_results": {"notes": ["By their coarse meshes of k-points, the list's energies can be several meV off.", "Spins are opposed in all of the Cr1–Cr2 pairs at 2.54 Å and in all of the Cr2–Fe pairs at 2.54 Å.", "This is the lowest state found from 16 collinear starts. The list's distances and energies, per Cr or Fe atom, are from rougher runs with fewer k-points, on the structure relaxed from parallel spins. Some spins of a parallel start turned over by themselves, so there is no relaxed parallel state to compare with. The list leaves out further states, from +150 up.", "Calculated moments can open a gap as narrow as this crystal's in one that is really a metal, as r²SCAN's do in TaSe₂, though a real gap may also be wider."]}}